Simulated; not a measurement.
{"formula": "Na2Ga2GeO6", "space_group": "C2/m", "property": "point defect", "of": {"defect": "V on Ga's site"}, "method": {"name": "r²SCAN supercell at one k-point, searched from several starting structures in PBEsol, relaxed in VASP, given its energies by single points in our DFT code, corrected for its size, and set against HSE06's band edges", "program": "VASP 6.6.1 for the supercells' structures, with our DFT code for their energies, our DFT code for the band edges and the permittivity, and pydefect 0.10.1 for the correction", "known_error": "Twenty-nine levels of Ti to Cu, nearly all in tetrahedral semiconductors, were 0.2 eV from measured ones on average, but both in gaps of over 3.5 eV were 0.8 too high; formation energies were 0.5 eV off for Schottky and Frenkel pairs, nearly all in halides, and a like calculation of neutral oxygen vacancies was 0.8 eV off. All those tests but the oxygen vacancies' had VASP's energies for the supercells, and not our DFT code's. The cells weren't relaxed again in our DFT code, which would usually change the energies only slightly. A capture's relaxation and emission peak are more sensitive to that."}, "notes": ["Charges from +2 to −2 were calculated, in a supercell of 88 atoms whose images lie 10.1 Å apart. There, at one mean-value k-point, away from Γ, VASP relaxed 25 defect structures with PBEsol, and then, with r²SCAN, the best at each charge that the defect held. A relaxation stops, often at its first step in the second functional, once it is predicted to gain under 4 meV more in the first or 8 meV in the second, and that gain is counted. One that runs out of steps may have up to 50 meV left. The size correction (after Kumagai and Oba) uses a static permittivity of 5.2 to 11.1 by axis.", "Where V has a partly filled d or f shell, its levels are less sure, since r²SCAN misplaces such a shell.", "The remaining notes are on the crystal's structure and ground state.", "The gap in r²SCAN is typically 20 to 30% too narrow, by our tests."], "caution": "Some of these results are doubtful; see the notes after them.", "structure": {"cell": {"a": 5.074, "b": 8.725, "c": 5.719, "beta": 107.57}, "sites": [["Na", "4g", 0, 0.1696, 0], ["Ga", "4h", 0, 0.3344, 0.5], ["Ge", "2c", 0, 0, 0.5], ["O", "4i", 0.254, 0, 0.3145], ["O", "8j", 0.222, 0.1626, 0.6887]], "relaxed_in": "r²SCAN", "starting_structure": "a calculated one from the Alexandria database"}, "values": {"host_band_gap_eV": 5.15, "stable_charges": [2, 1, 0, -1], "transition_levels": [{"charges": "+2/+1", "above_valence_band_eV": 1.53, "below_conduction_band_eV": 3.62}, {"charges": "+1/0", "above_valence_band_eV": 2.71, "below_conduction_band_eV": 2.44}, {"charges": "0/-1", "above_valence_band_eV": 4.7, "below_conduction_band_eV": 0.45}], "formation_energy_with_fermi_level_at_valence_band_top_eV": {"+2": -3.86, "+1": -2.33, "0": 0.38, "-1": 5.08}, "formation_energy_with_fermi_level_in_mid_gap_eV": 0.24, "growth_for_these_energies": {"favours_the_defect": "most", "chemical_potentials_from_elements_at_0_K_eV": {"V": -2.55, "Ga": -0.94}, "in_equilibrium_with": ["the phases into which the crystal would decompose, in its place", "elemental Ge", "solid NaGaO₂ from the Materials Project", "solid NaGaGeO₄ (structure by analogy)", "solid Ga₂O₃ from the Materials Project", "solid Na₃VO₄ from the Materials Project"]}, "unpaired_electrons": {"+2": 0, "+1": 1, "0": 2, "-1": 3}, "capture_of_a_carrier": {"charge_before": 0, "captures": "hole", "zero_phonon_line_eV": 2.71, "relaxation_energy_eV": 1.11, "mean_phonon_energy_meV": 68, "huang_rhys_factor": null, "classical_barrier_to_nonradiative_capture_eV": null, "emission_peak_if_radiative_eV": 1.6, "emission_width_at_300_K_eV": 0.69}}, "ground_state": {"method": "r²SCAN", "program": "our DFT code", "energy_above_hull_meV_per_atom": 12, "magnetic_order": "none"}, "notes_on_the_results": {"notes": ["Aligned by the mean electrostatic potential, HSE06's valence-band top lies 0.80 eV below r²SCAN's, and its conduction-band bottom 0.28 eV above r²SCAN's, whose gap is 4.07 eV with the supercell's settings. Unless it is said below, a deep level stays put while those edges move, so its depth changes by that edge's shift.", "The formation energies and levels are from single points in our DFT code with r²SCAN, at the same k-point, on the structures that VASP relaxed: the perfect cell's and the defect's at charges of +2, +1, 0 and −1. The elements' energies are our DFT code's too, as the chemical potentials are. The structures, the spins, the orbitals that decide which states count and the relaxation that follows a capture are VASP's. So are r²SCAN's own gap and band edges above, and the energy by which the perfect crystal traps a carrier, which therefore compares only roughly with the energies here. Any other structure's energy is VASP's, plus the two codes' difference at the nearest of those charges.", "At a charge of +2, it has 6 O at 1.86 to 1.93 Å, where Ga had 6 O at 1.99 to 2.02 Å. At a charge of +1, with one unpaired electron and 89% of the atoms' spin on one V, it has 6 O at 1.88 to 2.02 Å, where Ga had 6 O at 1.99 to 2.02 Å. At a charge of 0, with two unpaired electrons and 95% of the atoms' spin on one V, it has 6 O at 2.03 Å, where Ga had 6 O at 1.99 to 2.02 Å. At a charge of −1, with three unpaired electrons and 93% of the atoms' spin on one V, it has 6 O at 2.09 Å, where Ga had 6 O at 1.99 to 2.02 Å.", "These energies put the crystal 12 meV per atom above its competing phases of other formulas, which is within the functional's error, so it is taken as level with them, which narrows the chemical potentials' range or fixes them.", "At a charge of 0 the defect can capture a hole from the valence-band top, which frees 2.71 eV. The atoms then move, by 1.3 amu^½ Å in mass-weighted distance, and give 1.11 eV to phonons, so the emission peaks at 1.60 eV. Of that relaxation, 0.42 eV is the correction for the cell's size, mostly for the ions' polarisation beyond it. The motion and its forces are only those within the cell. By the forces that set off that motion, the phonons' mean energy is 68 meV. That makes the band 0.64 eV wide at half its height in the cold, and 0.69 eV at 300 K. The classical barrier to capture and the Huang–Rhys factor are too sensitive to the small forces that were left on the initial structure to be given. Any error in HSE06's gap passes into these energies. Stiff modes rule the phonons' mean energy, so a Huang–Rhys factor made from it would be a lower bound. This isn't the light of a transition within V's own d or f shells, which wasn't calculated. The hole is taken from its band's edge, though by this method it first traps itself in this crystal, by 0.71 eV, which would lower the zero-phonon line by as much. In our tests in GaN, this method's emission peaks were 0.15 to 0.9 eV too low.", "O₂ is taken as no richer than at 1000 K and 1 bar, and all else is at 0 K. With the Fermi level less than 2.33 eV above the valence-band top, or less than 0.07 eV below the conduction-band bottom, its energy is below zero, so it would form until it had pushed the Fermi level back.", "Only the nearest neighbours are listed, so longer bonds may be left out. HSE06 often makes so wide a gap too narrow, by a few tenths of an eV or, in the widest, by over 2 eV, so levels may lie further from one edge or both than is given, and one just inside the true gap may be missed. The edges' error also passes into the formation energies of charged states, and of those with a shallow or localised carrier."]}, "run_times": {"this_property": ["Our DFT code, r²SCAN single point (11 atoms, 84 k-points): 10 s on 4 vCPUs (Intel Xeon).", "Our DFT code, HSE06 single point with band energies (11 atoms, 45 k-points, bands at 3 k-points): 18 s on 16 vCPUs (AMD EPYC).", "Our DFT code, r²SCAN single point with band energies (11 atoms, 180 k-points, bands at 4 k-points): 20 s on 4 vCPUs (Intel Xeon).", "Our DFT code, r²SCAN DFPT Γ-point phonons, permittivity and Born charges with their ground state (11 atoms, 84 k-points, further k-points of its own for the field's response): 32 s on 16 vCPUs (Intel Xeon).", "pydefect, finite-size charge corrections, 25 runs: 2 to 4 s each on 4 vCPUs, summing to 68 s.", "Our DFT code, r²SCAN single point, 5 runs (88 atoms, 1 k-point): from 33 s (charged cell) to 3.8 min on 4 vCPUs (Intel Xeon), summing to 8.4 min.", "Its runs, timed or not, include those on the perfect crystal, and any on an element, but not those behind its hull of competing phases."]}}